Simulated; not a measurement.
{"title": "The residual resistivity of Ta (bcc) with Zn on sites of Ta, 12.0 for each 100 of all its sites", "composition, at.%": {"Ta": 88.0, "Zn": 12.0}, "the perfect crystal": "Ta (bcc), Im-3m (229)", "series": ["The residual resistivity of Ta (bcc) with Zn on sites of Ta", "The residual resistivity of Ta (bcc) with defects, about 12 for each 100 of all the crystal's sites", "The residual resistivity of metals with Zn on sites of the host, about 12 for each 100 of all the crystal's sites"], "method": "The Kubo–Greenwood formula, summed by our own script on the levels and velocities of plane-wave PAW DFT in VASP 6.6.1, in r²SCAN, PBEsol and LDA, all on structures that PBEsol relaxed at 400 eV on 2×2×2 k-points. Each method has one self-consistent run on each cell, on 8 other inequivalent k-points, at 400 eV, with a Gaussian smearing of 0.1 eV and the PBE PAW datasets Zn and Ta. The runs have no spin, and no moments were tried. A periodic cell conducts perfectly by itself, so each one's conductivity, as a mean over directions, was summed with an added scattering rate η of 0.1 to 0.5 eV (a Lorentzian's half width), and fitted to 1/(ρ + aη) + cη. The result is the cells' mean ρ, and the extrapolation is our own. The atoms are at rest, so it leaves out phonons, as well as grain boundaries, surfaces, spin–orbit coupling and localisation beyond the cell.", "structures found by": "Three supercells of different shapes each had 200 Ta sites. In each, 24 random Ta atoms were replaced by Zn. Each cell was shaken and relaxed on the learned potential PET-MAD, and PBEsol then relaxed its atoms and its cell. The disorder is frozen in, and wasn't annealed. We didn't calculate whether the crystal would hold so much, or would hold it in this form, so a real film may instead have other defects, clusters or a second phase.", "our tests": "We compared about 680 of our results with about 3 defects for each 100 sites, in PBEsol, with the dilute limit by another method and program, which they needn't match exactly. In hosts with ample carriers, about 530 defects with no spin gave a median of 0.99 times that limit, with four fifths between 0.78 and 1.22 times, and all between 0.3 and 2.5. Another 70 weak scatterers, whose limit is under 5 µΩ·cm, gave 0.8 to 2.3 times, and 34 that were run with spin 0.2 to 1.9. In semimetals and other hosts with few carriers, 46 gave 0.1 to 3.3 times. That leaves out the cases that we call unresolved and ten whose guests lay in another place, and no larger amount was compared. The functionals share these errors, so their spread is no bound on them.", "lab check": "This method narrowly passed its lab check on crystals. r²SCAN (or PBEsol, for three with moments) was off by a factor of 1.32 on average, where our limit for passing is 1.35, against the measured residual resistivities of 21 crystals with 2 to 26% of vacancies or solutes. It gave 0.6 to 1.3 times the measured value, but 3.5 times for one nitride whose perfect crystal is unstable. It put in the right order all ten pairs that differ only in amount, and whose measured values differ by over 20%. None had interstitials or exchanged atoms, and none was of NiAl, TiN, Ru, Mo, Rh or Ir.", "results": {"r²SCAN": {"the residual resistivity, in µΩ·cm": 60.2, "the same from each cell alone, µΩ·cm": [63.8, 60.8, 55.9], "the same from η of 0.2 to 0.6 eV, µΩ·cm": 60.4, "the same for the perfect crystal, which should give zero, µΩ·cm": 0.0, "states at the Fermi level, per eV and atom": 0.97, "the perfect crystal's states there": 1.2}, "PBEsol": {"the residual resistivity, in µΩ·cm": 57.1, "the same from each cell alone, µΩ·cm": [60.2, 57.9, 53.2], "the same from η of 0.2 to 0.6 eV, µΩ·cm": 57.5, "the same for the perfect crystal, which should give zero, µΩ·cm": 0.0, "states at the Fermi level, per eV and atom": 1.0, "the perfect crystal's states there": 1.3}, "LDA": {"the residual resistivity, in µΩ·cm": 55.6, "the same from each cell alone, µΩ·cm": [58.2, 56.6, 51.8], "the same from η of 0.2 to 0.6 eV, µΩ·cm": 55.9, "the same for the perfect crystal, which should give zero, µΩ·cm": 0.0, "states at the Fermi level, per eV and atom": 1.0, "the perfect crystal's states there": 1.3}}, "the methods' range, as % of their mean": 8, "the resistivity over the number of defects for each 100 of all the sites, µΩ·cm": {"r²SCAN": 5.0, "PBEsol": 4.8, "LDA": 4.6}, "each element's rough share of the states at the Fermi level within the atoms' spheres, in r²SCAN, %": {"Ta": 98, "Zn": 2}, "the relaxed cells, in PBEsol": {"density, g/cm³": 16.2, "the perfect crystal's density, g/cm³": 17.1, "swelling over the perfect crystal with as many sites, % by volume (unsure by 0.5 points or more)": -2.3, "the largest principal strain of any cell against the perfect crystal, at equal volumes, % (unsure by up to 2 points)": 0.8, "rms move of the atoms from their sites, Å": 0.07, "shortest and typical distance from an atom of the first element to the nearest of the second, Å": {"Zn–Zn": [2.61, 3.13], "Zn–Ta": [2.68, 2.78], "Ta–Ta": [2.7, 2.78]}}, "the first cell": {"vectors, Å": [[-3.219, -6.468, -13.093], [3.227, -12.953, 6.553], [-14.543, -1.62, 4.925]], "atoms, Å": [["Zn", -1.43, -14.58, -8.14], ["Zn", -12.89, -12.92, -6.41], ["Zn", -12.89, -19.45, 0.2], ["Zn", -9.71, -16.2, -3.12], ["Zn", -14.49, -14.61, -1.77], ["Zn", -9.75, -9.73, -6.62], ["Zn", -1.6, -8.08, -8.15], ["Zn", 0.0, -12.98, -3.24], ["Zn", -6.45, -16.23, 3.28], ["Zn", -0.02, -12.92, 0.15], ["Zn", -14.57, -8.11, -1.68], ["Zn", -13.02, -9.69, -0.2], ["Zn", -3.23, -6.56, -3.4], ["Zn", -3.24, -12.93, 3.34], ["Zn", -12.85, -9.73, 3.5], ["Zn", -11.29, -11.34, 4.98], ["Zn", -3.26, -6.52, 0.15], ["Zn", -6.48, -13.06, 6.55], ["Zn", -9.89, -6.47, 3.07], ["Zn", -6.38, -6.46, 3.24], ["Zn", -1.55, -1.53, -1.6], ["Zn", -9.6, -12.91, 9.65], ["Zn", -6.53, -9.51, 6.35], ["Zn", -1.72, -8.08, 4.92], ["Ta", -9.75, -19.39, -3.29], ["Ta", -8.18, -17.74, -4.95], ["Ta", -6.49, -16.18, -6.52], ["Ta", -6.51, -19.41, -3.26], ["Ta", -4.9, -17.79, -4.92], ["Ta", -3.17, -16.13, -6.57], ["Ta", -1.58, -17.75, -4.91], ["Ta", -14.5, -14.59, -4.92], ["Ta", -14.41, -17.91, -1.63], ["Ta", -12.85, -16.24, -3.32], ["Ta", -11.22, -14.57, -4.89], ["Ta", -9.72, -12.94, -6.6], ["Ta", -8.06, -11.33, -8.18], ["Ta", -6.45, -9.7, -9.83], ["Ta", -4.8, -8.06, -11.46], ["Ta", -11.42, -17.86, -1.61], ["Ta", -8.15, -14.59, -4.91], ["Ta", -6.47, -12.95, -6.51], ["Ta", -4.84, -11.36, -8.19], ["Ta", -3.21, -9.7, -9.84], ["Ta", -8.11, -17.84, -1.6], ["Ta", -6.48, -16.18, -3.28], ["Ta", -4.83, -14.57, -4.91], ["Ta", -3.2, -12.99, -6.59], ["Ta", -1.6, -11.38, -8.22], ["Ta", -4.87, -17.82, -1.63], ["Ta", -3.2, -16.16, -3.29], ["Ta", -1.5, -14.54, -4.95], ["Ta", -0.02, -16.14, -3.24], ["Ta", -16.14, -9.68, -6.53], ["Ta", -14.59, -8.05, -8.19], ["Ta", -14.53, -11.3, -4.88], ["Ta", -12.91, -9.75, -6.54], ["Ta", -11.38, -8.1, -8.22], ["Ta", -12.91, -12.95, -3.29], ["Ta", -11.26, -11.34, -4.89], ["Ta", -8.09, -8.09, -8.21], ["Ta", -6.44, -6.45, -9.84], ["Ta", -12.97, -16.15, 0.01], ["Ta", -11.37, -14.56, -1.61], ["Ta", -9.7, -12.96, -3.24], ["Ta", -8.09, -11.34, -4.91], ["Ta", -6.43, -9.73, -6.54], ["Ta", -4.83, -8.08, -8.14], ["Ta", -3.24, -6.49, -9.81], ["Ta", -11.32, -17.78, 1.69], ["Ta", -9.76, -16.18, 0.02], ["Ta", -8.06, -14.54, -1.57], ["Ta", -6.44, -12.96, -3.25], ["Ta", -4.81, -11.35, -4.89], ["Ta", -3.16, -9.79, -6.54], ["Ta", -8.11, -17.82, 1.62], ["Ta", -6.48, -16.18, 0.02], ["Ta", -4.82, -14.56, -1.6], ["Ta", -3.15, -12.96, -3.29], ["Ta", -1.51, -11.39, -4.93], ["Ta", -3.24, -16.17, 0.02], ["Ta", -1.58, -14.52, -1.57], ["Ta", 0.0, -16.19, 0.05], ["Ta", -14.48, -8.16, -4.88], ["Ta", -12.97, -6.47, -6.53], ["Ta", -14.55, -11.43, -1.69], ["Ta", -12.91, -9.74, -3.26], ["Ta", -11.33, -8.11, -4.9], ["Ta", -9.7, -6.49, -6.56], ["Ta", -12.99, -12.99, 0.02], ["Ta", -11.34, -11.35, -1.67], ["Ta", -9.67, -9.71, -3.24], ["Ta", -8.08, -8.08, -4.92], ["Ta", -6.45, -6.48, -6.56], ["Ta", -4.82, -4.82, -8.17], ["Ta", -12.97, -16.13, 3.34], ["Ta", -11.37, -14.53, 1.66], ["Ta", -9.76, -12.93, 0.03], ["Ta", -8.08, -11.35, -1.62], ["Ta", -6.43, -9.72, -3.26], ["Ta", -4.83, -8.14, -4.94], ["Ta", -3.21, -6.49, -6.52], ["Ta", -9.75, -16.19, 3.3], ["Ta", -8.09, -14.57, 1.66], ["Ta", -6.46, -12.93, 0.03], ["Ta", -4.78, -11.3, -1.62], ["Ta", -3.16, -9.72, -3.27], ["Ta", -1.55, -8.17, -4.96], ["Ta", -4.81, -14.55, 1.67], ["Ta", -3.18, -12.94, 0.04], ["Ta", -1.53, -11.31, -1.59], ["Ta", -14.47, -11.22, 1.67], ["Ta", -1.62, -14.59, 1.71], ["Ta", 1.62, -14.59, 1.67], ["Ta", -16.17, -6.45, -3.26], ["Ta", -12.92, -6.48, -3.28], ["Ta", -11.29, -8.08, -1.66], ["Ta", -9.7, -6.47, -3.28], ["Ta", -8.05, -4.88, -4.92], ["Ta", -12.97, -12.97, 3.33], ["Ta", -11.43, -11.27, 1.65], ["Ta", -9.72, -9.71, 0.03], ["Ta", -8.04, -8.08, -1.6], ["Ta", -6.43, -6.5, -3.27], ["Ta", -4.85, -4.83, -4.9], ["Ta", -11.32, -14.51, 4.97], ["Ta", -9.77, -12.94, 3.27], ["Ta", -8.12, -11.31, 1.7], ["Ta", -6.46, -9.71, 0.01], ["Ta", -4.8, -8.06, -1.61], ["Ta", -1.61, -4.88, -4.89], ["Ta", -9.75, -16.19, 6.55], ["Ta", -8.08, -14.58, 4.89], ["Ta", -6.47, -12.98, 3.31], ["Ta", -4.86, -11.33, 1.69], ["Ta", -3.2, -9.73, 0.04], ["Ta", -1.64, -8.1, -1.6], ["Ta", -4.84, -14.6, 4.91], ["Ta", -1.61, -11.29, 1.73], ["Ta", 0.0, -9.7, 0.09], ["Ta", -1.6, -14.59, 4.93], ["Ta", 0.02, -12.89, 3.33], ["Ta", 1.6, -11.29, 1.69], ["Ta", -14.56, -4.88, -1.63], ["Ta", -14.49, -8.17, 1.66], ["Ta", -12.97, -6.52, 0.0], ["Ta", -11.32, -4.89, -1.62], ["Ta", -11.45, -8.23, 1.61], ["Ta", -9.75, -6.5, 0.02], ["Ta", -8.03, -4.85, -1.6], ["Ta", -6.43, -3.26, -3.25], ["Ta", -9.75, -9.68, 3.29], ["Ta", -8.1, -8.06, 1.67], ["Ta", -6.43, -6.49, 0.05], ["Ta", -4.77, -4.93, -1.63], ["Ta", -3.19, -3.22, -3.22], ["Ta", -11.3, -14.52, 8.19], ["Ta", -9.62, -12.95, 6.56], ["Ta", -8.04, -11.33, 4.91], ["Ta", -6.49, -9.66, 3.34], ["Ta", -4.86, -8.17, 1.67], ["Ta", -1.64, -5.04, -1.62], ["Ta", -8.08, -14.64, 8.18], ["Ta", -4.92, -11.34, 4.99], ["Ta", -3.28, -9.72, 3.31], ["Ta", -1.59, -8.13, 1.7], ["Ta", 0.04, -6.47, 0.09], ["Ta", -3.26, -12.94, 6.55], ["Ta", -1.63, -11.31, 4.95], ["Ta", 0.03, -9.67, 3.35], ["Ta", 0.04, -12.87, 6.58], ["Ta", 1.68, -11.28, 4.89], ["Ta", -14.58, -4.92, 1.68], ["Ta", -12.95, -6.51, 3.28], ["Ta", -11.39, -4.83, 1.58], ["Ta", -9.7, -3.26, -0.01], ["Ta", -12.9, -9.69, 6.57], ["Ta", -11.24, -7.98, 4.95], ["Ta", -8.08, -4.87, 1.66], ["Ta", -6.43, -3.24, -0.01], ["Ta", -11.21, -11.3, 8.14], ["Ta", -9.62, -9.63, 6.53], ["Ta", -8.22, -7.92, 4.79], ["Ta", -4.85, -4.79, 1.63], ["Ta", -3.18, -3.22, -0.01], ["Ta", -7.94, -11.22, 8.06], ["Ta", -4.81, -8.04, 4.88], ["Ta", -3.26, -6.44, 3.23], ["Ta", -1.63, -4.85, 1.64], ["Ta", 0.02, -3.23, 0.0], ["Ta", 0.03, -6.5, 3.34], ["Ta", -12.96, -3.23, 3.27], ["Ta", -12.91, -6.48, 6.58], ["Ta", -11.31, -4.87, 4.93], ["Ta", -9.73, -3.26, 3.26], ["Ta", -8.09, -1.65, 1.65], ["Ta", -8.21, -4.98, 4.82], ["Ta", -6.5, -3.26, 3.29], ["Ta", -4.86, -1.61, 1.63], ["Ta", -14.44, -20.92, -1.6]]}, "run_times": ["relaxations with the learned potential PET-MAD, and not DFT, 4 runs (200 atoms): 21 to 104 s each on 4 vCPUs (AMD EPYC, Intel Xeon).", "PBEsol relaxation, in VASP, 5 runs (200 atoms): 259 to 4,582 s each on 32 vCPUs (AMD EPYC, Intel Xeon).", "r²SCAN single point with optical matrix elements, in VASP, 6 runs (200 atoms): 3,623 to 5,191 s each on 32 vCPUs (AMD EPYC, Intel Xeon).", "PBEsol single point with optical matrix elements, in VASP, 6 runs (200 atoms): 925 to 3,090 s each on 32 vCPUs (AMD EPYC, Intel Xeon).", "LDA single point with optical matrix elements, in VASP, 6 runs (200 atoms): 1,363 to 3,426 s each on 32 vCPUs (AMD EPYC, Intel Xeon)."]}